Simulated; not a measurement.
{"series": "A molecule breaks one of a surface atom's bonds (the etchant: CF₄; the proton's relay: none; the atom's end groups: F₃; the atom's bonds to the solid: 1; the earlier steps: 1 × HF; the kind of bond: one to the solid)", "what_changes": "the surface and its site", "about": "These values are gathered from the members' own records, and the series may have further members that aren't given here. A pair of members is compared in the methods that have both. The methods disagree on it if two put it in opposite orders, each by more than any stated margin, and it's otherwise too close to tell if one is within that margin. Signs are counted likewise. A percentage is null where the mean size is within the margin. Agreement between methods doesn't show that they're right.", "quantities": [{"quantity": "the barrier from the lowest earlier minimum on the surface to the saddle, in eV", "methods_and_checks": [{"for": ["amorphous SiO₂ with 4.1 F per nm²; site 2; (*O)SiF₃; bond to *O (a back bond)", "α-quartz SiO₂(0001) with 9.7 F per nm²; site 1; (*O)SiF₃; bond to *O (a back bond)"], "about": "Plane-wave PAW DFT on slabs in VASP 6.6.1, with no zero-point terms. A learned potential proposed the structures, r²SCAN+rVV10 converged them, and any other method is a single point on those. Where 17 saddles from the same search were set against experiments, mostly for small molecules on silicon and metals, r²SCAN+rVV10's energy from the gas was off by 0.38 eV on average (70% of their mean size), and too low in 16. Against seven measured activation energies of eliminations from silanes, halodisilanes and germanes in the gas, r²SCAN+rVV10 with zero-point terms was off by 0.18 eV on average (8%), and missed our mark on the changes between like reactions (0.28 eV off, or about 100% of their mean size). On those molecules ωB97M-V (7%) and CCSD(T) (5%) met our marks. The highest step of one atom's removal didn't predict the measured activation energies of eight whole etches of Si and SiO₂, and missed our mark. Three of those, all by halogens or their atoms, had a stage for which no path to a stable product was found, and the other five were off by 0.8 eV on average (about 80%). These checks, and any counts of repeated searches, are from calculations in our DFT code, another code. The quickest 26 of 28 steps that were searched afresh in both codes had the same sort of outcome, though in one a search found only a part of the path. Their r²SCAN+rVV10 barriers and other energies differed by a mean 0.018 eV (under 2%), and by at most 0.05 eV but for two reaction energies (0.13 and 0.28 eV), whose searches probably found different products. The other 2 weren't compared. RPBE has no dispersion term, so can put a state that dispersion binds, as it does a large adsorbed molecule, far too high. The methods' agreement is therefore also counted without it. A value “on a cluster” is a hybrid's on the slab, corrected to the named method on a cluster that is cut from it, and so isn't independent of that hybrid's."}, {"for": ["α-quartz SiO₂(0001) with 9.7 geminal silanols per nm²; site 1; (*O)SiF₃; bond to *O (a back bond)"], "about": "Plane-wave PAW DFT on slabs in VASP 6.6.1, with no zero-point terms. A learned potential proposed the structures, r²SCAN+rVV10 converged them, and any other method is a single point on those. Where 17 saddles from the same search were set against experiments, mostly for small molecules on silicon and metals, r²SCAN+rVV10's energy from the gas was off by 0.38 eV on average (70% of their mean size), and too low in 16. Against seven measured activation energies of eliminations from silanes, halodisilanes and germanes in the gas, r²SCAN+rVV10 with zero-point terms was off by 0.18 eV on average (8%), and missed our mark on the changes between like reactions (0.28 eV off, or about 100% of their mean size). On those molecules ωB97M-V (7%) and CCSD(T) (5%) met our marks. The highest step of one atom's removal didn't predict the measured activation energies of eight whole etches of Si and SiO₂, and missed our mark. Three of those, all by halogens or their atoms, had a stage for which no path to a stable product was found, and the other five were off by 0.8 eV on average (about 80%). These checks, and any counts of repeated searches, are from calculations in our DFT code, another code. The quickest 26 of 28 steps that were searched afresh in both codes had the same sort of outcome, though in one a search found only a part of the path. Their r²SCAN+rVV10 barriers and other energies differed by a mean 0.018 eV (under 2%), and by at most 0.05 eV but for two reaction energies (0.13 and 0.28 eV), whose searches probably found different products. The other 2 weren't compared. RPBE has no dispersion term, so can put a state that dispersion binds, as it does a large adsorbed molecule, far too high. The methods' agreement is therefore also counted without it."}], "members": [{"member": "amorphous SiO₂ with 4.1 F per nm²; site 2; (*O)SiF₃; bond to *O (a back bond)", "note": "Its own record lists a doubt.", "r²SCAN+rVV10": 2.95, "CCSD(T) on a cluster": 3.37, "HSE06-D3(BJ)": 3.31, "rev-vdW-DF2": 2.98, "RPBE": 3.63, "ωB97M-V on a cluster": 3.2}, {"member": "α-quartz SiO₂(0001) with 9.7 F per nm²; site 1; (*O)SiF₃; bond to *O (a back bond)", "note": "Its own record lists a doubt.", "r²SCAN+rVV10": 4.13, "HSE06-D3(BJ)": 4.66, "rev-vdW-DF2": 4.28, "RPBE": 5.42, "ωB97M-V on a cluster": 4.43}, {"member": "α-quartz SiO₂(0001) with 9.7 geminal silanols per nm²; site 1; (*O)SiF₃; bond to *O (a back bond)", "note": "No path was found."}], "agreement": {"margin": 0.03, "all methods but CCSD(T) on a cluster and RPBE and ωB97M-V on a cluster": {"on_each_member's_sign": {"agree": 2, "disagree": 0}, "on_each_pair's_order": {"agree": 1, "disagree": 0}}, "all methods": {"on_each_member's_sign": {"agree": 2, "disagree": 0}, "on_each_pair's_order": {"agree": 1, "disagree": 0}}, "HSE06-D3(BJ) against r²SCAN+rVV10": {"on_each_member's_sign": {"agree": 2, "disagree": 0}, "on_each_pair's_order": {"agree": 1, "disagree": 0}, "mean_difference": 0.445, "mean_absolute_difference_as_percent_of_the_mean_size": 12.6, "mean_absolute_difference_in_changes_between_members_as_percent_of_their_mean_size": 14.4}, "rev-vdW-DF2 against r²SCAN+rVV10": {"on_each_member's_sign": {"agree": 2, "disagree": 0}, "on_each_pair's_order": {"agree": 1, "disagree": 0}, "mean_difference": 0.09, "mean_absolute_difference_as_percent_of_the_mean_size": 2.5, "mean_absolute_difference_in_changes_between_members_as_percent_of_their_mean_size": 10.2}, "RPBE against r²SCAN+rVV10": {"on_each_member's_sign": {"agree": 2, "disagree": 0}, "on_each_pair's_order": {"agree": 1, "disagree": 0}, "mean_difference": 0.985, "mean_absolute_difference_as_percent_of_the_mean_size": 27.8, "mean_absolute_difference_in_changes_between_members_as_percent_of_their_mean_size": 51.7}, "ωB97M-V on a cluster against r²SCAN+rVV10": {"on_each_member's_sign": {"agree": 2, "disagree": 0}, "on_each_pair's_order": {"agree": 1, "disagree": 0}, "mean_difference": 0.275, "mean_absolute_difference_as_percent_of_the_mean_size": 7.8, "mean_absolute_difference_in_changes_between_members_as_percent_of_their_mean_size": 4.2}}}, {"quantity": "the largest rise on the whole way from the reactants to the products, any desorption included, in eV", "methods_and_checks": [{"for": ["amorphous SiO₂ with 4.1 F per nm²; site 2; (*O)SiF₃; bond to *O (a back bond)", "α-quartz SiO₂(0001) with 9.7 F per nm²; site 1; (*O)SiF₃; bond to *O (a back bond)"], "about": "Plane-wave PAW DFT on slabs in VASP 6.6.1, with no zero-point terms. A learned potential proposed the structures, r²SCAN+rVV10 converged them, and any other method is a single point on those. Where 17 saddles from the same search were set against experiments, mostly for small molecules on silicon and metals, r²SCAN+rVV10's energy from the gas was off by 0.38 eV on average (70% of their mean size), and too low in 16. Against seven measured activation energies of eliminations from silanes, halodisilanes and germanes in the gas, r²SCAN+rVV10 with zero-point terms was off by 0.18 eV on average (8%), and missed our mark on the changes between like reactions (0.28 eV off, or about 100% of their mean size). On those molecules ωB97M-V (7%) and CCSD(T) (5%) met our marks. The highest step of one atom's removal didn't predict the measured activation energies of eight whole etches of Si and SiO₂, and missed our mark. Three of those, all by halogens or their atoms, had a stage for which no path to a stable product was found, and the other five were off by 0.8 eV on average (about 80%). These checks, and any counts of repeated searches, are from calculations in our DFT code, another code. The quickest 26 of 28 steps that were searched afresh in both codes had the same sort of outcome, though in one a search found only a part of the path. Their r²SCAN+rVV10 barriers and other energies differed by a mean 0.018 eV (under 2%), and by at most 0.05 eV but for two reaction energies (0.13 and 0.28 eV), whose searches probably found different products. The other 2 weren't compared. RPBE has no dispersion term, so can put a state that dispersion binds, as it does a large adsorbed molecule, far too high. The methods' agreement is therefore also counted without it. A value “on a cluster” is a hybrid's on the slab, corrected to the named method on a cluster that is cut from it, and so isn't independent of that hybrid's."}, {"for": ["α-quartz SiO₂(0001) with 9.7 geminal silanols per nm²; site 1; (*O)SiF₃; bond to *O (a back bond)"], "about": "Plane-wave PAW DFT on slabs in VASP 6.6.1, with no zero-point terms. A learned potential proposed the structures, r²SCAN+rVV10 converged them, and any other method is a single point on those. Where 17 saddles from the same search were set against experiments, mostly for small molecules on silicon and metals, r²SCAN+rVV10's energy from the gas was off by 0.38 eV on average (70% of their mean size), and too low in 16. Against seven measured activation energies of eliminations from silanes, halodisilanes and germanes in the gas, r²SCAN+rVV10 with zero-point terms was off by 0.18 eV on average (8%), and missed our mark on the changes between like reactions (0.28 eV off, or about 100% of their mean size). On those molecules ωB97M-V (7%) and CCSD(T) (5%) met our marks. The highest step of one atom's removal didn't predict the measured activation energies of eight whole etches of Si and SiO₂, and missed our mark. Three of those, all by halogens or their atoms, had a stage for which no path to a stable product was found, and the other five were off by 0.8 eV on average (about 80%). These checks, and any counts of repeated searches, are from calculations in our DFT code, another code. The quickest 26 of 28 steps that were searched afresh in both codes had the same sort of outcome, though in one a search found only a part of the path. Their r²SCAN+rVV10 barriers and other energies differed by a mean 0.018 eV (under 2%), and by at most 0.05 eV but for two reaction energies (0.13 and 0.28 eV), whose searches probably found different products. The other 2 weren't compared. RPBE has no dispersion term, so can put a state that dispersion binds, as it does a large adsorbed molecule, far too high. The methods' agreement is therefore also counted without it."}], "members": [{"member": "amorphous SiO₂ with 4.1 F per nm²; site 2; (*O)SiF₃; bond to *O (a back bond)", "note": "Its own record lists a doubt.", "r²SCAN+rVV10": 2.95, "CCSD(T) on a cluster": 3.37, "HSE06-D3(BJ)": 3.31, "rev-vdW-DF2": 2.98, "RPBE": 3.8, "ωB97M-V on a cluster": 3.2}, {"member": "α-quartz SiO₂(0001) with 9.7 F per nm²; site 1; (*O)SiF₃; bond to *O (a back bond)", "note": "Its own record lists a doubt.", "r²SCAN+rVV10": 4.13, "HSE06-D3(BJ)": 4.66, "rev-vdW-DF2": 4.28, "RPBE": 5.54, "ωB97M-V on a cluster": 4.43}, {"member": "α-quartz SiO₂(0001) with 9.7 geminal silanols per nm²; site 1; (*O)SiF₃; bond to *O (a back bond)", "note": "No path was found."}], "agreement": {"margin": 0.03, "all methods but CCSD(T) on a cluster and RPBE and ωB97M-V on a cluster": {"on_each_member's_sign": {"agree": 2, "disagree": 0}, "on_each_pair's_order": {"agree": 1, "disagree": 0}}, "all methods": {"on_each_member's_sign": {"agree": 2, "disagree": 0}, "on_each_pair's_order": {"agree": 1, "disagree": 0}}, "HSE06-D3(BJ) against r²SCAN+rVV10": {"on_each_member's_sign": {"agree": 2, "disagree": 0}, "on_each_pair's_order": {"agree": 1, "disagree": 0}, "mean_difference": 0.445, "mean_absolute_difference_as_percent_of_the_mean_size": 12.6, "mean_absolute_difference_in_changes_between_members_as_percent_of_their_mean_size": 14.4}, "rev-vdW-DF2 against r²SCAN+rVV10": {"on_each_member's_sign": {"agree": 2, "disagree": 0}, "on_each_pair's_order": {"agree": 1, "disagree": 0}, "mean_difference": 0.09, "mean_absolute_difference_as_percent_of_the_mean_size": 2.5, "mean_absolute_difference_in_changes_between_members_as_percent_of_their_mean_size": 10.2}, "RPBE against r²SCAN+rVV10": {"on_each_member's_sign": {"agree": 2, "disagree": 0}, "on_each_pair's_order": {"agree": 1, "disagree": 0}, "mean_difference": 1.13, "mean_absolute_difference_as_percent_of_the_mean_size": 31.9, "mean_absolute_difference_in_changes_between_members_as_percent_of_their_mean_size": 47.5}, "ωB97M-V on a cluster against r²SCAN+rVV10": {"on_each_member's_sign": {"agree": 2, "disagree": 0}, "on_each_pair's_order": {"agree": 1, "disagree": 0}, "mean_difference": 0.275, "mean_absolute_difference_as_percent_of_the_mean_size": 7.8, "mean_absolute_difference_in_changes_between_members_as_percent_of_their_mean_size": 4.2}}}, {"quantity": "the saddle's energy from the gas, in eV", "methods_and_checks": [{"for": ["amorphous SiO₂ with 4.1 F per nm²; site 2; (*O)SiF₃; bond to *O (a back bond)", "α-quartz SiO₂(0001) with 9.7 F per nm²; site 1; (*O)SiF₃; bond to *O (a back bond)"], "about": "Plane-wave PAW DFT on slabs in VASP 6.6.1, with no zero-point terms. A learned potential proposed the structures, r²SCAN+rVV10 converged them, and any other method is a single point on those. Where 17 saddles from the same search were set against experiments, mostly for small molecules on silicon and metals, r²SCAN+rVV10's energy from the gas was off by 0.38 eV on average (70% of their mean size), and too low in 16. Against seven measured activation energies of eliminations from silanes, halodisilanes and germanes in the gas, r²SCAN+rVV10 with zero-point terms was off by 0.18 eV on average (8%), and missed our mark on the changes between like reactions (0.28 eV off, or about 100% of their mean size). On those molecules ωB97M-V (7%) and CCSD(T) (5%) met our marks. The highest step of one atom's removal didn't predict the measured activation energies of eight whole etches of Si and SiO₂, and missed our mark. Three of those, all by halogens or their atoms, had a stage for which no path to a stable product was found, and the other five were off by 0.8 eV on average (about 80%). These checks, and any counts of repeated searches, are from calculations in our DFT code, another code. The quickest 26 of 28 steps that were searched afresh in both codes had the same sort of outcome, though in one a search found only a part of the path. Their r²SCAN+rVV10 barriers and other energies differed by a mean 0.018 eV (under 2%), and by at most 0.05 eV but for two reaction energies (0.13 and 0.28 eV), whose searches probably found different products. The other 2 weren't compared. RPBE has no dispersion term, so can put a state that dispersion binds, as it does a large adsorbed molecule, far too high. The methods' agreement is therefore also counted without it. A value “on a cluster” is a hybrid's on the slab, corrected to the named method on a cluster that is cut from it, and so isn't independent of that hybrid's."}, {"for": ["α-quartz SiO₂(0001) with 9.7 geminal silanols per nm²; site 1; (*O)SiF₃; bond to *O (a back bond)"], "about": "Plane-wave PAW DFT on slabs in VASP 6.6.1, with no zero-point terms. A learned potential proposed the structures, r²SCAN+rVV10 converged them, and any other method is a single point on those. Where 17 saddles from the same search were set against experiments, mostly for small molecules on silicon and metals, r²SCAN+rVV10's energy from the gas was off by 0.38 eV on average (70% of their mean size), and too low in 16. Against seven measured activation energies of eliminations from silanes, halodisilanes and germanes in the gas, r²SCAN+rVV10 with zero-point terms was off by 0.18 eV on average (8%), and missed our mark on the changes between like reactions (0.28 eV off, or about 100% of their mean size). On those molecules ωB97M-V (7%) and CCSD(T) (5%) met our marks. The highest step of one atom's removal didn't predict the measured activation energies of eight whole etches of Si and SiO₂, and missed our mark. Three of those, all by halogens or their atoms, had a stage for which no path to a stable product was found, and the other five were off by 0.8 eV on average (about 80%). These checks, and any counts of repeated searches, are from calculations in our DFT code, another code. The quickest 26 of 28 steps that were searched afresh in both codes had the same sort of outcome, though in one a search found only a part of the path. Their r²SCAN+rVV10 barriers and other energies differed by a mean 0.018 eV (under 2%), and by at most 0.05 eV but for two reaction energies (0.13 and 0.28 eV), whose searches probably found different products. The other 2 weren't compared. RPBE has no dispersion term, so can put a state that dispersion binds, as it does a large adsorbed molecule, far too high. The methods' agreement is therefore also counted without it."}], "members": [{"member": "amorphous SiO₂ with 4.1 F per nm²; site 2; (*O)SiF₃; bond to *O (a back bond)", "note": "Its own record lists a doubt.", "r²SCAN+rVV10": 2.74, "CCSD(T) on a cluster": 3.25, "HSE06-D3(BJ)": 3.21, "rev-vdW-DF2": 2.85, "RPBE": 3.8, "ωB97M-V on a cluster": 3.07}, {"member": "α-quartz SiO₂(0001) with 9.7 F per nm²; site 1; (*O)SiF₃; bond to *O (a back bond)", "note": "Its own record lists a doubt.", "r²SCAN+rVV10": 3.91, "HSE06-D3(BJ)": 4.53, "rev-vdW-DF2": 4.13, "RPBE": 5.54, "ωB97M-V on a cluster": 4.3}, {"member": "α-quartz SiO₂(0001) with 9.7 geminal silanols per nm²; site 1; (*O)SiF₃; bond to *O (a back bond)", "note": "No path was found."}], "agreement": {"margin": 0.03, "all methods but CCSD(T) on a cluster and RPBE and ωB97M-V on a cluster": {"on_each_member's_sign": {"agree": 2, "disagree": 0}, "on_each_pair's_order": {"agree": 1, "disagree": 0}}, "all methods": {"on_each_member's_sign": {"agree": 2, "disagree": 0}, "on_each_pair's_order": {"agree": 1, "disagree": 0}}, "HSE06-D3(BJ) against r²SCAN+rVV10": {"on_each_member's_sign": {"agree": 2, "disagree": 0}, "on_each_pair's_order": {"agree": 1, "disagree": 0}, "mean_difference": 0.545, "mean_absolute_difference_as_percent_of_the_mean_size": 16.4, "mean_absolute_difference_in_changes_between_members_as_percent_of_their_mean_size": 12.8}, "rev-vdW-DF2 against r²SCAN+rVV10": {"on_each_member's_sign": {"agree": 2, "disagree": 0}, "on_each_pair's_order": {"agree": 1, "disagree": 0}, "mean_difference": 0.165, "mean_absolute_difference_as_percent_of_the_mean_size": 5.0, "mean_absolute_difference_in_changes_between_members_as_percent_of_their_mean_size": 9.4}, "RPBE against r²SCAN+rVV10": {"on_each_member's_sign": {"agree": 2, "disagree": 0}, "on_each_pair's_order": {"agree": 1, "disagree": 0}, "mean_difference": 1.34, "mean_absolute_difference_as_percent_of_the_mean_size": 40.5, "mean_absolute_difference_in_changes_between_members_as_percent_of_their_mean_size": 48.7}, "ωB97M-V on a cluster against r²SCAN+rVV10": {"on_each_member's_sign": {"agree": 2, "disagree": 0}, "on_each_pair's_order": {"agree": 1, "disagree": 0}, "mean_difference": 0.36, "mean_absolute_difference_as_percent_of_the_mean_size": 10.8, "mean_absolute_difference_in_changes_between_members_as_percent_of_their_mean_size": 5.1}}}, {"quantity": "the adsorption energy, in eV", "methods_and_checks": ["Plane-wave PAW DFT on slabs in VASP 6.6.1, with no zero-point terms. A learned potential proposed the structures, r²SCAN+rVV10 converged them, and any other method is a single point on those. Where 17 saddles from the same search were set against experiments, mostly for small molecules on silicon and metals, r²SCAN+rVV10's energy from the gas was off by 0.38 eV on average (70% of their mean size), and too low in 16. Against seven measured activation energies of eliminations from silanes, halodisilanes and germanes in the gas, r²SCAN+rVV10 with zero-point terms was off by 0.18 eV on average (8%), and missed our mark on the changes between like reactions (0.28 eV off, or about 100% of their mean size). On those molecules ωB97M-V (7%) and CCSD(T) (5%) met our marks. The highest step of one atom's removal didn't predict the measured activation energies of eight whole etches of Si and SiO₂, and missed our mark. Three of those, all by halogens or their atoms, had a stage for which no path to a stable product was found, and the other five were off by 0.8 eV on average (about 80%). These checks, and any counts of repeated searches, are from calculations in our DFT code, another code. The quickest 26 of 28 steps that were searched afresh in both codes had the same sort of outcome, though in one a search found only a part of the path. Their r²SCAN+rVV10 barriers and other energies differed by a mean 0.018 eV (under 2%), and by at most 0.05 eV but for two reaction energies (0.13 and 0.28 eV), whose searches probably found different products. The other 2 weren't compared. RPBE has no dispersion term, so can put a state that dispersion binds, as it does a large adsorbed molecule, far too high. The methods' agreement is therefore also counted without it. A value “on a cluster” is a hybrid's on the slab, corrected to the named method on a cluster that is cut from it, and so isn't independent of that hybrid's."], "members": [{"member": "amorphous SiO₂ with 4.1 F per nm²; site 2; (*O)SiF₃; bond to *O (a back bond)", "note": "Its own record lists a doubt.", "r²SCAN+rVV10": -0.21, "CCSD(T) on a cluster": -0.12, "HSE06-D3(BJ)": -0.11, "rev-vdW-DF2": -0.13, "RPBE": 0.17, "ωB97M-V on a cluster": -0.13}, {"member": "α-quartz SiO₂(0001) with 9.7 F per nm²; site 1; (*O)SiF₃; bond to *O (a back bond)", "note": "Its own record lists a doubt.", "r²SCAN+rVV10": -0.22, "HSE06-D3(BJ)": -0.13, "rev-vdW-DF2": -0.15, "RPBE": 0.11, "ωB97M-V on a cluster": -0.13}], "agreement": {"margin": 0.03, "all methods but CCSD(T) on a cluster and RPBE and ωB97M-V on a cluster": {"on_each_member's_sign": {"agree": 2, "disagree": 0}, "on_each_pair's_order": {"agree": 0, "disagree": 0, "too_close_to_tell": 1}}, "all methods": {"on_each_member's_sign": {"agree": 0, "disagree": 2}, "on_each_pair's_order": {"agree": 0, "disagree": 0, "too_close_to_tell": 1}}, "HSE06-D3(BJ) against r²SCAN+rVV10": {"on_each_member's_sign": {"agree": 2, "disagree": 0}, "on_each_pair's_order": {"agree": 0, "disagree": 0, "too_close_to_tell": 1}, "mean_difference": 0.095, "mean_absolute_difference_as_percent_of_the_mean_size": 44.2, "mean_absolute_difference_in_changes_between_members_as_percent_of_their_mean_size": null}, "rev-vdW-DF2 against r²SCAN+rVV10": {"on_each_member's_sign": {"agree": 2, "disagree": 0}, "on_each_pair's_order": {"agree": 0, "disagree": 0, "too_close_to_tell": 1}, "mean_difference": 0.075, "mean_absolute_difference_as_percent_of_the_mean_size": 34.9, "mean_absolute_difference_in_changes_between_members_as_percent_of_their_mean_size": null}, "RPBE against r²SCAN+rVV10": {"on_each_member's_sign": {"agree": 0, "disagree": 2}, "on_each_pair's_order": {"agree": 0, "disagree": 0, "too_close_to_tell": 1}, "mean_difference": 0.355, "mean_absolute_difference_as_percent_of_the_mean_size": 165.1, "mean_absolute_difference_in_changes_between_members_as_percent_of_their_mean_size": null}, "ωB97M-V on a cluster against r²SCAN+rVV10": {"on_each_member's_sign": {"agree": 2, "disagree": 0}, "on_each_pair's_order": {"agree": 0, "disagree": 0, "too_close_to_tell": 1}, "mean_difference": 0.085, "mean_absolute_difference_as_percent_of_the_mean_size": 39.5, "mean_absolute_difference_in_changes_between_members_as_percent_of_their_mean_size": null}}}, {"quantity": "the reaction energy, in eV", "methods_and_checks": [{"for": ["amorphous SiO₂ with 4.1 F per nm²; site 2; (*O)SiF₃; bond to *O (a back bond)", "α-quartz SiO₂(0001) with 9.7 F per nm²; site 1; (*O)SiF₃; bond to *O (a back bond)"], "about": "Plane-wave PAW DFT on slabs in VASP 6.6.1, with no zero-point terms. A learned potential proposed the structures, r²SCAN+rVV10 converged them, and any other method is a single point on those. Where 17 saddles from the same search were set against experiments, mostly for small molecules on silicon and metals, r²SCAN+rVV10's energy from the gas was off by 0.38 eV on average (70% of their mean size), and too low in 16. Against seven measured activation energies of eliminations from silanes, halodisilanes and germanes in the gas, r²SCAN+rVV10 with zero-point terms was off by 0.18 eV on average (8%), and missed our mark on the changes between like reactions (0.28 eV off, or about 100% of their mean size). On those molecules ωB97M-V (7%) and CCSD(T) (5%) met our marks. The highest step of one atom's removal didn't predict the measured activation energies of eight whole etches of Si and SiO₂, and missed our mark. Three of those, all by halogens or their atoms, had a stage for which no path to a stable product was found, and the other five were off by 0.8 eV on average (about 80%). These checks, and any counts of repeated searches, are from calculations in our DFT code, another code. The quickest 26 of 28 steps that were searched afresh in both codes had the same sort of outcome, though in one a search found only a part of the path. Their r²SCAN+rVV10 barriers and other energies differed by a mean 0.018 eV (under 2%), and by at most 0.05 eV but for two reaction energies (0.13 and 0.28 eV), whose searches probably found different products. The other 2 weren't compared. RPBE has no dispersion term, so can put a state that dispersion binds, as it does a large adsorbed molecule, far too high. The methods' agreement is therefore also counted without it. A value “on a cluster” is a hybrid's on the slab, corrected to the named method on a cluster that is cut from it, and so isn't independent of that hybrid's."}, {"for": ["α-quartz SiO₂(0001) with 9.7 geminal silanols per nm²; site 1; (*O)SiF₃; bond to *O (a back bond)"], "about": "Plane-wave PAW DFT on slabs in VASP 6.6.1, with no zero-point terms. A learned potential proposed the structures, r²SCAN+rVV10 converged them, and any other method is a single point on those. Where 17 saddles from the same search were set against experiments, mostly for small molecules on silicon and metals, r²SCAN+rVV10's energy from the gas was off by 0.38 eV on average (70% of their mean size), and too low in 16. Against seven measured activation energies of eliminations from silanes, halodisilanes and germanes in the gas, r²SCAN+rVV10 with zero-point terms was off by 0.18 eV on average (8%), and missed our mark on the changes between like reactions (0.28 eV off, or about 100% of their mean size). On those molecules ωB97M-V (7%) and CCSD(T) (5%) met our marks. The highest step of one atom's removal didn't predict the measured activation energies of eight whole etches of Si and SiO₂, and missed our mark. Three of those, all by halogens or their atoms, had a stage for which no path to a stable product was found, and the other five were off by 0.8 eV on average (about 80%). These checks, and any counts of repeated searches, are from calculations in our DFT code, another code. The quickest 26 of 28 steps that were searched afresh in both codes had the same sort of outcome, though in one a search found only a part of the path. Their r²SCAN+rVV10 barriers and other energies differed by a mean 0.018 eV (under 2%), and by at most 0.05 eV but for two reaction energies (0.13 and 0.28 eV), whose searches probably found different products. The other 2 weren't compared. RPBE has no dispersion term, so can put a state that dispersion binds, as it does a large adsorbed molecule, far too high. The methods' agreement is therefore also counted without it."}], "members": [{"member": "amorphous SiO₂ with 4.1 F per nm²; site 2; (*O)SiF₃; bond to *O (a back bond)", "note": "Its own record lists a doubt.", "r²SCAN+rVV10": -0.02, "CCSD(T) on a cluster": 0.07, "HSE06-D3(BJ)": 0.13, "rev-vdW-DF2": -0.02, "RPBE": -0.05, "ωB97M-V on a cluster": 0.09}, {"member": "α-quartz SiO₂(0001) with 9.7 F per nm²; site 1; (*O)SiF₃; bond to *O (a back bond)", "note": "Its own record lists a doubt.", "r²SCAN+rVV10": 0.11, "HSE06-D3(BJ)": 0.23, "rev-vdW-DF2": 0.05, "RPBE": -0.03, "ωB97M-V on a cluster": 0.2}, {"member": "α-quartz SiO₂(0001) with 9.7 geminal silanols per nm²; site 1; (*O)SiF₃; bond to *O (a back bond)", "r²SCAN+rVV10": 0.11, "HSE06-D3(BJ)": 0.26, "rev-vdW-DF2": 0.06, "RPBE": -0.14}], "agreement": {"margin": 0.03, "all methods but CCSD(T) on a cluster and RPBE and ωB97M-V on a cluster": {"on_each_member's_sign": {"agree": 2, "disagree": 0, "too_close_to_tell": 1}, "on_each_pair's_order": {"agree": 2, "disagree": 0, "too_close_to_tell": 1}}, "all methods": {"on_each_member's_sign": {"agree": 0, "disagree": 2, "too_close_to_tell": 1}, "on_each_pair's_order": {"agree": 0, "disagree": 1, "too_close_to_tell": 2}}, "HSE06-D3(BJ) against r²SCAN+rVV10": {"on_each_member's_sign": {"agree": 2, "disagree": 0, "too_close_to_tell": 1}, "on_each_pair's_order": {"agree": 2, "disagree": 0, "too_close_to_tell": 1}, "mean_difference": 0.14, "mean_absolute_difference_as_percent_of_the_mean_size": 175.0, "mean_absolute_difference_in_changes_between_members_as_percent_of_their_mean_size": 23.1}, "rev-vdW-DF2 against r²SCAN+rVV10": {"on_each_member's_sign": {"agree": 2, "disagree": 0, "too_close_to_tell": 1}, "on_each_pair's_order": {"agree": 2, "disagree": 0, "too_close_to_tell": 1}, "mean_difference": -0.0367, "mean_absolute_difference_as_percent_of_the_mean_size": 45.8, "mean_absolute_difference_in_changes_between_members_as_percent_of_their_mean_size": 46.2}, "RPBE against r²SCAN+rVV10": {"on_each_member's_sign": {"agree": 0, "disagree": 1, "too_close_to_tell": 2}, "on_each_pair's_order": {"agree": 0, "disagree": 1, "too_close_to_tell": 2}, "mean_difference": -0.14, "mean_absolute_difference_as_percent_of_the_mean_size": 175.0, "mean_absolute_difference_in_changes_between_members_as_percent_of_their_mean_size": 169.2}, "ωB97M-V on a cluster against r²SCAN+rVV10": {"on_each_member's_sign": {"agree": 1, "disagree": 0, "too_close_to_tell": 1}, "on_each_pair's_order": {"agree": 1, "disagree": 0}, "mean_difference": 0.1, "mean_absolute_difference_as_percent_of_the_mean_size": 153.8, "mean_absolute_difference_in_changes_between_members_as_percent_of_their_mean_size": 15.4}}}]}